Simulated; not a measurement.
{"series": "The residual resistivity of TiN (rock salt) with B on sites of N", "what_changes": "their number", "about": "These values are gathered from the members' own records, and the series may have further members that aren't given here. A pair of members is compared in the methods that have both. The methods disagree on it if two put it in opposite orders, each by more than any stated margin, and it's otherwise too close to tell if one is within that margin. Signs are counted likewise. A percentage is null where the mean size is within the margin. Agreement between methods doesn't show that they're right.", "quantities": [{"quantity": "the residual resistivity, in µΩ·cm", "methods_and_checks": ["The Kubo–Greenwood formula on plane-wave DFT in VASP, with our own extrapolation from an added scattering rate η to none, in three random supercells of about 200 sites, with their atoms at rest after relaxations by a learned potential and then PBEsol. The cells' scatter leaves a value unsure by several per cent or more, in all the methods alike, so close members' order is unsure. We didn't calculate whether a crystal would hold so much disorder. We compared about 680 of our results with about 3 defects for each 100 sites, in PBEsol, with the dilute limit by another method and program, which they needn't match exactly. In hosts with ample carriers, about 530 defects with no spin gave a median of 0.99 times that limit, with four fifths between 0.78 and 1.22 times, and all between 0.3 and 2.5. Another 70 weak scatterers, whose limit is under 5 µΩ·cm, gave 0.8 to 2.3 times, and 34 that were run with spin 0.2 to 1.9. In semimetals and other hosts with few carriers, 46 gave 0.1 to 3.3 times. That leaves out the cases that we call unresolved and ten whose guests lay in another place, and no larger amount was compared. The functionals share these errors, so their spread is no bound on them. This method narrowly passed its lab check on crystals. r²SCAN (or PBEsol, for three with moments) was off by a factor of 1.32 on average, where our limit for passing is 1.35, against the measured residual resistivities of 21 crystals with 2 to 26% of vacancies or solutes. It gave 0.6 to 1.3 times the measured value, but 3.5 times for one nitride whose perfect crystal is unstable. It put in the right order all ten pairs that differ only in amount, and whose measured values differ by over 20%. None had interstitials or exchanged atoms, and none was of NiAl, TiN, Ru, Mo, Rh or Ir."], "members": [{"member": "2.9 for each 100 of all its sites, which is 6% of its N sites", "r²SCAN": 5.0, "PBEsol": 5.5, "LDA": 5.6}, {"member": "12.0 for each 100 of all its sites, which is 24% of its N sites", "r²SCAN": 26.9, "PBEsol": 30.5, "LDA": 30.9}], "agreement": {"margin": 2.0, "all methods": {"on_each_member's_sign": {"agree": 2, "disagree": 0}, "on_each_pair's_order": {"agree": 1, "disagree": 0}}, "PBEsol against r²SCAN": {"on_each_member's_sign": {"agree": 2, "disagree": 0}, "on_each_pair's_order": {"agree": 1, "disagree": 0}, "mean_difference": 2.05, "mean_absolute_difference_as_percent_of_the_mean_size": 12.9, "mean_absolute_difference_in_changes_between_members_as_percent_of_their_mean_size": 14.2}, "LDA against r²SCAN": {"on_each_member's_sign": {"agree": 2, "disagree": 0}, "on_each_pair's_order": {"agree": 1, "disagree": 0}, "mean_difference": 2.3, "mean_absolute_difference_as_percent_of_the_mean_size": 14.4, "mean_absolute_difference_in_changes_between_members_as_percent_of_their_mean_size": 15.5}}}]}